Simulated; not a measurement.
{"formula": "RbTlZn2Cl8", "space_group": "P-1", "property": "Bader charges", "method": {"name": "r²SCAN+rVV10, with Bader's analysis of the density", "program": "our DFT code", "known_error": "In our tests on over 100 crystals, our DFT code's and VASP's mean charges of an element differed by 0.01 e in the median, and by about 0.3 e at most, in perchlorates, where our DFT code's match a calculation with all the electrons."}, "notes": ["Sites are numbered by element in the order of the structure's list, and are given only where an element's atoms differ by 0.05 e or more.", "A Bader charge is not an oxidation state: in a salt it's usually smaller, and in an alloy it also counts how the atoms share the space.", "Our own script averages the atoms' charges, and gives any maximum of the density on a bond between two like atoms of a non-metal or metalloid to those atoms.", "The values leave out spin–orbit coupling.", "The remaining notes are on the crystal's structure and ground state.", "The gap of a halide in r²SCAN+rVV10 is typically 25 to 35% too narrow, by our tests."], "caution": "The crystal's structure or ground state is in some doubt; see the notes after the results.", "values": {"mean_charges_e": {"Rb": 0.88, "Tl": 1.38, "Zn": 1.18, "Cl": -0.58}, "charges_of_unlike_sites_e": {"Cl1": -0.63, "Cl2": -0.59, "Cl3": -0.64, "Cl4": -0.44}, "mean_basin_volumes_Å3": {"Rb": 28.1, "Tl": 18.7, "Zn": 12.4, "Cl": 31.4}}, "structure": {"cell": {"a": 5.868, "b": 7.132, "c": 8.888, "alpha": 83.82, "beta": 76.55, "gamma": 63.56}, "sites": [["Rb", "1a", 0, 0, 0], ["Tl", "1b", 0, 0, 0.5], ["Zn", "2i", 0.074, 0.499, 0.8083], ["Cl", "2i", 0.0645, 0.6821, 0.3047], ["Cl", "2i", 0.2825, 0.6855, 0.687], ["Cl", "2i", 0.2952, 0.306, 1.0019], ["Cl", "2i", 0.3847, 0.9903, 0.3346]], "relaxed_in": "r²SCAN+rVV10", "starting_structure": "a calculated one from the Alexandria database"}, "ground_state": {"method": "r²SCAN+rVV10", "program": "our DFT code", "energy_above_hull_meV_per_atom": 47, "magnetic_order": "none"}, "notes_on_the_results": {"notes": ["The remaining notes are on the crystal's structure and ground state.", "The crystal's strongest bonds, judged by their lengths, formed layers before its relaxation, and now form a three-dimensional network."]}, "run_times": {"this_property": ["Our DFT code, r²SCAN+rVV10 single point with Bader charges (12 atoms, 140 k-points): 19 s on 16 vCPUs (Intel Xeon)."]}}